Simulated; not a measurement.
{"formula": "BaZnAs2", "space_group": "I4/mmm", "property": "relaxed structure and formation energy", "method": {"name": "r²SCAN+rVV10", "program": "dft"}, "notes": ["A learned potential took the relaxation's first steps, and DFT finished it. No distortion of lower symmetry was looked for, except any that an order of spins or orbitals brings, so the crystal may be unstable against one.", "The hull is built from a list of measured and predicted phases of these elements, in the same method. Most of those were relaxed by a learned potential and then loosely by DFT, which in a few left the potential's cell as it was.", "A label such as As1 counts that element's sites, in the structure's order.", "The formation energy is relative to bcc Ba, hcp Zn and grey As.", "Our list of phases has no other structure of this formula, so none was compared."], "caution": "Some of these results are doubtful; see the notes after them.", "values": {"formation_energy_eV_per_atom": -0.842, "energy_above_hull_meV_per_atom": 59, "cohesive_energy_eV_per_atom": 3.35, "band_gap_eV": 0.0, "states_at_fermi_level_per_eV_per_atom": 0.13, "unenhanced_sommerfeld_coefficient_mJ_per_K2_per_mol_of_atoms": 0.3, "density_g_per_cm3": 5.96, "volume_Å3_per_atom": 24.54, "magnetic_order": "none", "dimensions_of_bonding": 3, "is_polar": false, "nearest_neighbours_Å": {"Zn–As": 2.55, "As–As": 2.9, "Ba–As": 3.33}, "neighbours": {"Ba": "8 As (4 at 3.33 and 4 at 3.36 Å)", "Zn": "4 As at 2.55 Å and 4 Zn at 2.90 Å [ZnAs₄ tetrahedron]", "As1": "4 As at 2.90 Å and 4 Ba at 3.33 Å", "As2": "4 Zn at 2.55 Å and 4 Ba at 3.36 Å"}, "shortest_distances_of_other_pairs_Å": {"Ba–Zn": 3.81}, "lowest_mixture_of_other_formulas": [{"formula": "BaZn2As2", "space_group": "Pnma", "share_of_atoms": 0.625, "formation_energy_eV_per_atom": -0.846, "structure_is_from": "the Materials Project"}, {"formula": "BaAs2", "space_group": "Pc", "share_of_atoms": 0.375, "formation_energy_eV_per_atom": -0.992, "structure_is_from": "the Materials Project"}], "energy_above_that_mixture_meV_per_atom": 59}, "structure": {"cell": {"a": 4.097, "c": 23.391}, "sites": [["Ba", "4e", 0, 0, 0.1125], ["Zn", "4d", 0, 0.5, 0.25], ["As", "4c", 0, 0.5, 0], ["As", "4e", 0, 0, 0.3147]], "relaxed_in": "r²SCAN+rVV10", "before_relaxation": {"source": "a calculated one from the Alexandria database", "space_group": "I4/mmm", "cell": {"a": 4.161, "c": 23.662}, "sites": [["Ba", "4e", 0, 0, 0.1125], ["Zn", "4d", 0, 0.5, 0.25], ["As", "4c", 0, 0.5, 0], ["As", "4e", 0, 0, 0.3152]]}}, "notes_on_the_results": {"notes": ["The states at the Fermi level are averaged over about 0.1 eV. Its bands overlap so little that this average may be what gives it most of them, so they and the Sommerfeld coefficient are only rough.", "Through its 8 As, Ba shares faces with 5 Ba, edges with 4 Zn, and corners with 8 Ba and 8 Zn. Through its 4 As, Zn shares edges with 4 Ba and 4 Zn, and corners with 8 Ba and 4 Zn (Zn–As–Zn 107°).", "The relaxed crystal is itself among the listed phases, one built by analogy with a form of BaZnBi₂.", "No moments survive from a start with parallel spins.", "It has no gap, as the valence and conduction bands overlap, by at least 0.11 eV.", "Its bands, in r²SCAN+rVV10, touch or overlap only slightly, and that functional can close a real gap."], "on_the_method": {"known_error": "On compounds with a large volume per atom in our tests, it missed measured formation enthalpies by 0.06 eV per atom and volumes by 1.7% on average. Its competing phases and elements may have used any of our builds. Put on one zero, their energies agreed within 0.13 meV per atom in nine of ten, but about one magnetic run in fifty ended in another state."}}, "run_times": {"relaxation_and_ground_state": ["The learned potential PET-MAD, first guess at the structure, which DFT may not use (8 atoms): 11 s on 4 vCPUs (Intel Xeon).", "r²SCAN+rVV10 single point, 5 runs (8 atoms): from 9 s (200 k-points) to 17 s (576 k-points) on 4 vCPUs (AMD EPYC), summing to 60 s.", "r²SCAN+rVV10 relaxation (8 atoms, 100 k-points, 5 steps): 13 s on 4 vCPUs (AMD EPYC).", "r²SCAN+rVV10 relaxation (8 atoms, 576 k-points, 5 steps): 11 s on 16 vCPUs (AMD EPYC).", "r²SCAN+rVV10 single point with band energies, 2 runs (8 atoms, 256 k-points): 9 s (bands at 106 k-points) and 16 s (bands at 347 k-points) on 16 vCPUs (AMD EPYC).", "r²SCAN+rVV10 single point with band energies, 2 runs (8 atoms, 256 k-points): 13 s (bands at 20 k-points) and 15 s (bands at 40 k-points) on 4 vCPUs (AMD EPYC).", "Together these used 17 vCPU-minutes."]}}